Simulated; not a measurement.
{"property": "capture of carriers at a defect's level", "host": "wurtzite GaN", "formula": "GaN", "space_group": "P6_3mc", "defect": "Si on a site of Ga next to a vacancy of N", "symbol": "Si_Ga–v_N", "level": "(+2/+1)", "series": ["Capture at the levels of Si_Ga–v_N in wurtzite GaN", "Capture at the (+2/+1) level of Si_Ga in wurtzite GaN, alone and with a neighbouring defect", "Capture at the (+2/+1) level of v_N in wurtzite GaN, alone and with a neighbouring defect"], "method": "Every value is calculated by DFT, and not measured, in our plane-wave PAW DFT code. Each is under its method's name: the screened hybrid HSE06; DD-r²SCAN, which is r²SCAN with a share of 1/ε∞ = 0.184 of unscreened exact exchange; the middle-range hybrid HISS; or plain r²SCAN, whose gap is too narrow. The cell has 156 sites, on r²SCAN's lattice, with one mean-value k-point and smooth cutoffs centred on 480 eV (HSE06 and HISS) and 510 eV (DD-r²SCAN and r²SCAN). Each charge's start came from a search of many sites, shapes and spins in r²SCAN and HSE06, on an earlier build. HSE06 relaxed those starts. To find two states that a downhill path joins, one charge's structure is then given the other charge and relaxed. Each method relaxed both states at those spins, and followed each along the line through the minima, with closed shells kept unpolarised. Lower electronic states were searched for at both minima's structures, and not at the other points. The points take a looser SCF tolerance than the default, which moved a test's energy by under 0.2 meV. Where the carrier leaves its orbital on the defect, the difference of the two curves is extended as a straight line. Levels have Kumagai and Oba's correction (Phys. Rev. B 89, 195205), and count from that method's own band edges. The ions beyond the cell are added, as a second vibration that a point charge displaces, to the relaxation energies, Huang–Rhys factors, light, barriers and cross-sections. Cross-sections follow Alkauskas, Yan and Van de Walle (Phys. Rev. B 90, 075202), on each method's anharmonic curves. All take HSE06's electron–phonon coupling with the bands within 26 meV of the edge, uncorrected for the cell's charge, and a point charge's Sommerfeld factor at HSE06's harmonic mean mass. That analysis is by our own code. There is no spin–orbit coupling, dispersion term, vibrational entropy or narrowing of the gap by vibrations.", "lab_check": {"result": "This kind missed most of the marks that were set before it was compared with measurements. Only its levels passed. The figures are HSE06's, mostly for Si, Ge and GaN, and no gate oxide or silicon nitride was checked.", "levels": "Passed in HSE06 and DD-r²SCAN, and missed in the other two. 55 of 57 were found, and missed by 0.13 eV on average (10% of the gap), and by up to 0.67. DD-r²SCAN's missed by 0.13, HISS's by 0.18 and r²SCAN's by 0.28. Differences within a host missed by 0.14 eV, which is 90% of their mean size, though those over 0.2 eV had the right sign in 93% of pairs. The only three in oxides (Ga₂O₃ and ZnO) were all about 0.4 eV too shallow (34 to 71% of their depth). HSE06's gaps of GaN and AlN are 8% too narrow, and the other hybrids' 5 to 16% too wide. Oxides' gaps may be further off.", "relaxation_energies": "Missed. 20 were too large by 0.17 eV on average (53% of the measured mean), as an offset and not a factor, and the other hybrids' were larger still. In GaN about 0.07 eV of that comes from how the measured ones are defined. Changes within a host were good to 28%, and those over 0.1 eV had the right sign in 96% of pairs. Ten phonon energies were 37% too low, largely as they leave out the ions beyond the cell.", "light": "Missed. All 16 energies were too low, by 0.45 eV on average (17%; DD-r²SCAN's missed by 12% and HISS's by 11%) and by up to 1.3 in ZnO, though changes over 0.2 eV within a host all had the right sign. Ten widths in GaN were within 11% on average, but their order was unreliable.", "cross_sections": "Missed badly. 30 of 44 got a value. The 16 that release under three times their relaxation energy were off by a median factor of 10, and by up to 10⁵. The other 14 were off by a median factor of about 6,000, and by up to 10¹⁰ or more, nearly all too low, as were all 7 at attractive centres.", "barriers": "Missed. The cross-sections' own had a value for only 11, which missed by 0.02 eV on average, or as much as their size. Of the 16 classical barriers on the curves, 8 were under 0.1 eV, and the rest were 0.12 to 2.3 eV. So a high barrier or a small cross-section here doesn't show that the real capture is slow."}, "known_error": "A random sample, of 69 levels of 25 defects, was repeated in HSE06 in a cell about twice as large, at one k-point. In gaps over 2 eV the levels moved by 0.3% of the gap on average, the relaxation energies by 1.5% of their mean and the barriers by 5% of theirs. In narrower gaps those were 1.3%, 7% and 27%, the last mostly in a few cases. Cross-sections typically moved under twofold, but at worst by over 10⁵ (in Ge). By the later, fuller set of those repeats, about one in nine distances between the minima, and one in seven Huang–Rhys factors, moved by 10% or more. Searching 26 crossings in all coordinates changed their barriers by about 20% of their mean, and lowered 5 by over 0.1 eV. In a small cell, VASP's HSE06 repeated 172 sums of the two relaxation energies to 0.3% of their mean in the wider gaps, and to 0.5% in the narrower. In one more it ended in another electronic state, and was 55% higher. A barrier that rests on an extended curve is rough. Searching 61 defects again, with three times the random moves, found a lower state at 7 of their 183 stable charges (4%).", "definitions": "Q is the mass-weighted distance along the straight line from the higher charge's minimum (x = 0) to the lower's (x = 1). A charge's relaxation energy is its energy at the other's structure above its own minimum. Its phonon energy is from the cell's curvature along Q about that minimum, and its Huang–Rhys factor counts the phonons in its relaxation. A barrier on the curves is the least classical energy at which the two states meet, with the carrier at its band's edge. Tunnelling or a crossing off the line can make a real activation energy far lower, and a repulsive centre's field adds to it. Marcus's is (released − λ)²/4λ, for the mean relaxation energy λ, where the two are within twofold. A capture is inverted if it releases more than the final charge's relaxation energy. Light's energies are vertical ones, between the level and that band's edge. They're given where they lie in the gap and both charges keep the carrier on the defect, and don't show that it glows. A width is at half height, for a Gaussian. It takes one vibration along the line for all those in the cell, and so is narrower than they would give wherever soft and stiff ones both take part. A cross-section is for direct capture by many phonons alone, into one final structure, and is the coefficient over √(3kT/m), with the density-of-states mass. It leaves out capture through excited or hydrogen-like states, other vibrations, Auger capture and light, so a real one can be far larger. The carrier is taken to be in its band, though many oxides trap holes by themselves. A host's atom between the sites, with an empty site beside it, has sometimes just swung aside by about 1 Å, with its bonds whole. A small v is a vacancy.", "band_gap_eV": {"HSE06": 3.21, "DD-r²SCAN": 3.69, "HISS": 4.06, "r²SCAN": 2.36}, "level_above_valence_band_eV": {"HSE06": 2.3, "DD-r²SCAN": 2.48, "HISS": 2.74, "r²SCAN": 1.68}, "distance_between_the_minima_u½Å": {"HSE06": 2.52, "DD-r²SCAN": 2.52, "HISS": 2.6, "r²SCAN": 2.44}, "longest_move_of_an_atom_Å": {"HSE06": 0.14, "DD-r²SCAN": 0.14, "HISS": 0.15, "r²SCAN": 0.14}, "part_of_each_relaxation_energy_from_ions_beyond_the_cell_eV": 0.14, "states": [{"charge": 2, "net_spin_μB": 0, "structure_in_HSE06": "One Si lies on a 4-fold site of Ga, with 3 N at 1.75 Å. A 4-fold site of N is empty, 2.08 Å from the Si.", "relaxation_energy_eV": {"HSE06": 0.66, "DD-r²SCAN": 0.68, "HISS": 0.73, "r²SCAN": 0.61}, "phonon_energy_meV": {"HSE06": 26, "DD-r²SCAN": 26, "HISS": 27, "r²SCAN": 26}, "Huang_Rhys_factor": {"HSE06": 22.0, "DD-r²SCAN": 22.0, "HISS": 24.0, "r²SCAN": 20.0}}, {"charge": 1, "net_spin_μB": 1, "structure_in_HSE06": "One Si lies on a 4-fold site of Ga, with 3 N at 1.78 Å. A 4-fold site of N is empty, 2.10 Å from the Si.", "relaxation_energy_eV": {"HSE06": 0.66, "DD-r²SCAN": 0.68, "HISS": 0.73, "r²SCAN": 0.62}, "phonon_energy_meV": {"HSE06": 27, "DD-r²SCAN": 27, "HISS": 28, "r²SCAN": 27}, "Huang_Rhys_factor": {"HSE06": 21.0, "DD-r²SCAN": 21.0, "HISS": 23.0, "r²SCAN": 19.0}}], "electron_capture": {"reaction": "Si_Ga–v_N(+2) + e⁻ → Si_Ga–v_N(+1)", "centre": "attractive", "energy_released_eV": {"HSE06": 0.92, "DD-r²SCAN": 1.21, "HISS": 1.32, "r²SCAN": 0.68}, "barrier_rests_on_an_extended_curve_in": "r²SCAN", "barrier_on_the_curves_eV": {"HSE06": 0.03, "r²SCAN": 0.0}, "Marcus's_barrier_eV": {"HSE06": 0.02, "DD-r²SCAN": 0.11, "HISS": 0.12, "r²SCAN": 0.0}, "emitted_light_eV": {"HSE06": 0.26, "DD-r²SCAN": 0.54, "HISS": 0.59, "r²SCAN": 0.07}, "its_width_at_0_K_eV": {"DD-r²SCAN": 0.38, "HISS": 0.39}, "absorbed_light_that_frees_the_carrier_eV": {"HSE06": 1.58, "DD-r²SCAN": 1.89, "HISS": 2.05, "r²SCAN": 1.29}, "direct_multiphonon_cross_section_at_300_K_cm²": {"HSE06": 2.8e-14, "DD-r²SCAN": 3.4e-15, "HISS": 2.5e-15, "r²SCAN": 4.8e-14}, "its_range_among_the_hybrids_in_decades": 1.0, "in_HSE06": {"coupling_eV_per_u½Å": 0.02, "coupling_taken_at": "Si_Ga–v_N(+1)", "Sommerfeld_factor_at_300_K": 15.0, "coefficient_at_300_K_cm³_per_s": 7.4e-07, "cross_section_cm²": {"150 K": 4.6e-14, "450 K": 2.1e-14}, "its_activation_energy_near_300_K_eV": -0.02}}, "hole_capture": {"reaction": "Si_Ga–v_N(+1) + h⁺ → Si_Ga–v_N(+2)", "centre": "repulsive", "energy_released_eV": {"HSE06": 2.3, "DD-r²SCAN": 2.48, "HISS": 2.74, "r²SCAN": 1.68}, "Marcus's_barrier_eV": {"HSE06": 1.01, "DD-r²SCAN": 1.19, "HISS": 1.39, "r²SCAN": 0.47}, "emitted_light_eV": {"HSE06": 1.64, "DD-r²SCAN": 1.8, "HISS": 2.01, "r²SCAN": 1.07}, "its_width_at_0_K_eV": {"HSE06": 0.38, "DD-r²SCAN": 0.39, "HISS": 0.4, "r²SCAN": 0.37}, "absorbed_light_that_frees_the_carrier_eV": {"HSE06": 2.96, "DD-r²SCAN": 3.15, "HISS": 3.47, "r²SCAN": 2.3}, "doubts_on_the_cross_section": "In HSE06 the capture releases over three times its relaxation energy, where one vibration gives far too little, and other routes usually take over.", "direct_multiphonon_cross_section_at_300_K_cm²": {"HSE06": "under 1e-24", "DD-r²SCAN": "under 1e-24", "HISS": "under 1e-24", "r²SCAN": 3.1e-22}, "in_HSE06": {"coupling_eV_per_u½Å": 0.011, "coupling_taken_at": "Si_Ga–v_N(+2)", "Sommerfeld_factor_at_300_K": 0.0056}}, "agreement_between_methods": {"the_level_lies": {"in the gap's upper half": "HSE06, DD-r²SCAN, HISS and r²SCAN"}, "the_lower_barrier_on_the_curves_is": {"the electron's": "HSE06, DD-r²SCAN, HISS and r²SCAN"}, "the_electron's_capture_is": {"inverted": "HSE06, DD-r²SCAN, HISS and r²SCAN"}, "the_hole's_capture_is": {"inverted": "HSE06, DD-r²SCAN, HISS and r²SCAN"}, "range_of_λ_among_the_hybrids_as_percent_of_its_mean": 10}, "atoms_in_HSE06": {"orbital_that_takes_the_carrier": "By Löwdin's projections at x = 0.5 and one k-point, which can make like atoms differ, it has 37% on Si1 (mostly p), 7% on Ga1 (mostly p), 7% on Ga3 (mostly p) and 7% on Ga2 (mostly p), and 4% on the half of the atoms that is furthest from the defect.", "bonds_and_near_distances_that_change_most_Å_from_+2_to_+1": ["Ga3–Ga2 3.268 → 3.027", "Ga1–Ga3 3.268 → 3.028", "Ga1–Ga2 3.261 → 3.022", "Ga6–N2 2.050 → 1.993", "Ga5–N3 2.051 → 1.995", "Ga4–N1 2.050 → 1.994", "Ga3–N6 1.916 → 1.954", "N5–Ga2 1.916 → 1.953", "Ga2–N4 1.916 → 1.953"], "shortest_distances_between_a_vacancy's_neighbours_Å": ["Ga–Ga 3.26 → 3.02 (3.18 in the perfect crystal)", "Ga–Ga 3.27 → 3.03 (3.18 in the perfect crystal)", "Ga–Ga 3.27 → 3.03 (3.18 in the perfect crystal)", "Ga–Si 3.32 → 3.28 (3.18 in the perfect crystal)", "Ga–Si 3.32 → 3.29 (3.18 in the perfect crystal)", "Ga–Si 3.33 → 3.29 (3.18 in the perfect crystal)"], "columns": "atom | place at x = 0, in Å from the defect's middle | move to x = 1, in Å | moments at x = 0 and 1, in μB | Bader charges likewise", "nearest_atoms": ["Si1 | 0.00 0.00 -1.04 | 0.00 0.00 -0.01 | 0.00 0.38 | 2.46 2.22", "N1 | 1.46 -0.84 -1.50 | 0.01 -0.01 -0.07 | 0.00 0.05 | -1.95 -1.93", "N2 | -1.46 -0.84 -1.50 | -0.02 -0.01 -0.08 | 0.00 0.05 | -1.95 -1.93", "N3 | 0.00 1.68 -1.50 | 0.00 0.02 -0.08 | 0.00 0.05 | -1.95 -1.93", "Ga1 | 1.63 -0.94 1.69 | -0.12 0.07 0.04 | 0.00 0.07 | 1.40 1.30", "Ga2 | -1.63 -0.94 1.69 | 0.12 0.07 0.03 | 0.00 0.07 | 1.40 1.30", "Ga3 | 0.00 1.89 1.70 | 0.00 -0.14 0.04 | 0.00 0.07 | 1.40 1.31", "Ga4 | 1.58 -0.91 -3.55 | 0.00 0.00 -0.02 | 0.00 0.01 | 1.69 1.69", "Ga5 | 0.00 1.83 -3.55 | 0.00 0.00 -0.02 | 0.00 0.01 | 1.69 1.69", "Ga6 | -1.58 -0.92 -3.55 | -0.01 0.00 -0.02 | 0.00 0.01 | 1.69 1.69", "N4 | -3.16 0.01 1.04 | 0.04 -0.01 0.00 | 0.00 0.00 | -1.67 -1.67", "N5 | -1.58 -2.74 1.04 | 0.01 0.04 0.00 | 0.00 0.00 | -1.67 -1.67", "N6 | -1.59 2.74 1.04 | 0.03 -0.03 0.00 | 0.00 0.00 | -1.67 -1.67"]}, "curves_in_HSE06": {"columns": "x | Q in u½Å | the cell's energy in eV above its own minimum, of Si_Ga–v_N(+2) | of Si_Ga–v_N(+1). Brackets mark a point that the curve leaves out, as one charge's electrons are changing their state there or before it, and a dash one that wasn't obtained.", "points": ["-2.34 | -5.88 | 2.586 | –", "-1.69 | -4.26 | 1.391 | –", "-1.10 | -2.76 | 0.594 | (1.670)", "-0.52 | -1.32 | 0.137 | 1.149", "0.00 | 0.00 | 0.000 | 0.517", "0.25 | 0.63 | 0.032 | 0.296", "0.50 | 1.26 | 0.128 | 0.134", "0.75 | 1.89 | 0.290 | 0.034", "1.00 | 2.52 | 0.518 | 0.000", "1.51 | 3.80 | 1.195 | 0.148", "2.02 | 5.09 | 2.163 | 0.613", "2.53 | 6.36 | 3.416 | 1.415", "3.04 | 7.64 | 5.006 | 2.621"]}, "host_crystal": {"primitive_cell_Å": ["3.1839 0.0000 0.0000", "-1.5920 2.7574 0.0000", "0.0000 0.0000 5.1846"], "supercell_matrix": [[3, -1, 1], [-2, -3, 2], [1, -2, -2]], "nearest_image_Å": 12.6, "means_over_directions_in_r²SCAN": {"optical_permittivity": 5.43, "static_permittivity": 9.95, "mean_longitudinal_optical_phonon_meV": 91}, "masses_of_one_band_and_valley_in_HSE06": {"electron": {"density_of_states": 0.2, "harmonic_mean": 0.2}, "hole": {"density_of_states": 1.4, "harmonic_mean": 0.51}}}, "notes_on_the_results": {"notes_with_values_in_HSE06_unless_they_name_another_method": ["In the search for starts this pair at +2 and +1 lay above its separated parts at every Fermi level, so there it isn't bound, and would last only while they can't move."]}, "run_times": ["HSE06 relaxation and search for lower electronic states in our DFT code, 3 runs (155 atoms): 22 to 28 s each on one H200.", "HSE06 in our DFT code: both charges' relaxations, the points of both curves, and the searches for lower electronic states (155 atoms): 154 s on one H200.", "HSE06 relaxation of the perfect supercell, and band edges in the primitive cell, in our DFT code (156 atoms): 19 s on one H200.", "HSE06 electron–phonon couplings with the band edges in our DFT code (155 atoms): 106 s on one H200.", "DD-r²SCAN in our DFT code: both charges' relaxations, the points of both curves, and the searches for lower electronic states (155 atoms): 200 s on one H200.", "DD-r²SCAN relaxation of the perfect supercell, and band edges in the primitive cell, in our DFT code (156 atoms): 17 s on one H200.", "HISS in our DFT code: both charges' relaxations, the points of both curves, and the searches for lower electronic states (155 atoms): 213 s on one H200.", "HISS relaxation of the perfect supercell, and band edges in the primitive cell, in our DFT code (156 atoms): 28 s on one H200.", "r²SCAN in our DFT code: both charges' relaxations, the points of both curves, and the searches for lower electronic states (155 atoms): 700 s on 32 vCPUs (AMD EPYC).", "r²SCAN relaxation of the perfect supercell, and band edges in the primitive cell, in our DFT code (156 atoms): 12 s on one H200."]}